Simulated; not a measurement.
{"series": "N on Se in 2H-MoSe₂", "what_changes": "the dopant's concentration, and with it the shape of its ordered array", "about": "These values are gathered from the members' own records, and the series may have further members that aren't given here. A pair of members is compared in the methods that have both. The methods disagree on it if two put it in opposite orders, each by more than any stated margin, and it's otherwise too close to tell if one is within that margin. Signs are counted likewise. A percentage is null where the mean size is within the margin. Agreement between methods doesn't show that they're right.", "quantities": [{"quantity": "the gap between the cell's own filled and empty bands, at the undoped lattice, in eV", "methods_and_checks": ["Plane-wave PAW calculations in VASP 6.6.1 (our patched build) of ordered supercells with the undoped lattice, on r²SCAN's structures (with rVV10 in a layered host), with no spin–orbit coupling. Our own script unfolds their bands onto the host's. It's over the k-points that were run, and counts the dopant's own bands. It's negative where they overlap, and isn't given where the carriers are clearly free or a band is partly filled."], "members": [{"member": "1% of the Se sites (3.2×10²⁰ cm⁻³)", "note": "In r²SCAN, TASK and LAK it has a moment. In r²SCAN, TASK and LAK its carriers are neither clearly free nor clearly bound. In r²SCAN, TASK and LAK a band edge isn't well defined.", "r²SCAN": 0.044, "TASK": 0.045, "LAK": 0.084}, {"member": "1.56% of the Se sites (5.0×10²⁰ cm⁻³)", "note": "In r²SCAN, TASK and LAK it has a moment. In r²SCAN, TASK and LAK its carriers are neither clearly free nor clearly bound. In r²SCAN, TASK and LAK a band edge isn't well defined.", "LAK": 0.037}, {"member": "2.08% of the Se sites (6.7×10²⁰ cm⁻³)", "note": "In r²SCAN, TASK and LAK it has a moment. In r²SCAN, TASK and LAK its carriers are neither clearly free nor clearly bound. In r²SCAN, TASK and LAK a band edge isn't well defined."}, {"member": "6.25% of the Se sites (2.0×10²¹ cm⁻³)", "note": "In HSE06, r²SCAN, TASK and LAK its carriers are neither clearly free nor clearly bound. In HSE06, r²SCAN, TASK and LAK a band edge isn't well defined."}]}, {"quantity": "the lattice's mean linear strain over the dopants' density, in Å³", "methods_and_checks": ["r²SCAN+rVV10 in VASP 6.6.1 (our patched build): the stress of an ordered supercell, relaxed at the undoped lattice, over the host's stiffness. Against measured lattices, for 17 dopants in Si, Ge, diamond, GaAs, GaSb and two oxides, the median error in the strain over the dopants' density was 0.25 Å³, or 9%, with every sign right, which passed our check. In those oxides, Nb's in SrTiO₃ was 1% too large, and Sn's in In₂O₃ 37% too small. It has no layered host."], "members": [{"member": "1% of the Se sites (3.2×10²⁰ cm⁻³)", "note": "In r²SCAN, TASK and LAK it has a moment. In r²SCAN, TASK and LAK its carriers are neither clearly free nor clearly bound. In r²SCAN, TASK and LAK a band edge isn't well defined.", "r²SCAN+rVV10": -2.9}, {"member": "1.56% of the Se sites (5.0×10²⁰ cm⁻³)", "note": "In r²SCAN, TASK and LAK it has a moment. In r²SCAN, TASK and LAK its carriers are neither clearly free nor clearly bound. In r²SCAN, TASK and LAK a band edge isn't well defined.", "r²SCAN+rVV10": -2.89}, {"member": "2.08% of the Se sites (6.7×10²⁰ cm⁻³)", "note": "In r²SCAN, TASK and LAK it has a moment. In r²SCAN, TASK and LAK its carriers are neither clearly free nor clearly bound. In r²SCAN, TASK and LAK a band edge isn't well defined.", "r²SCAN+rVV10": -2.93}, {"member": "6.25% of the Se sites (2.0×10²¹ cm⁻³)", "note": "In HSE06, r²SCAN, TASK and LAK its carriers are neither clearly free nor clearly bound. In HSE06, r²SCAN, TASK and LAK a band edge isn't well defined.", "r²SCAN+rVV10": -2.42}]}, {"quantity": "the strain across c over the dopants' density, in Å³", "methods_and_checks": ["r²SCAN+rVV10 in VASP 6.6.1 (our patched build): the stress of an ordered supercell, relaxed at the undoped lattice, over the host's stiffness. Against measured lattices, for 17 dopants in Si, Ge, diamond, GaAs, GaSb and two oxides, the median error in the strain over the dopants' density was 0.25 Å³, or 9%, with every sign right, which passed our check. In those oxides, Nb's in SrTiO₃ was 1% too large, and Sn's in In₂O₃ 37% too small. It has no layered host."], "members": [{"member": "1% of the Se sites (3.2×10²⁰ cm⁻³)", "note": "In r²SCAN, TASK and LAK it has a moment. In r²SCAN, TASK and LAK its carriers are neither clearly free nor clearly bound. In r²SCAN, TASK and LAK a band edge isn't well defined.", "r²SCAN+rVV10": -3.24}, {"member": "1.56% of the Se sites (5.0×10²⁰ cm⁻³)", "note": "In r²SCAN, TASK and LAK it has a moment. In r²SCAN, TASK and LAK its carriers are neither clearly free nor clearly bound. In r²SCAN, TASK and LAK a band edge isn't well defined.", "r²SCAN+rVV10": -3.28}, {"member": "2.08% of the Se sites (6.7×10²⁰ cm⁻³)", "note": "In r²SCAN, TASK and LAK it has a moment. In r²SCAN, TASK and LAK its carriers are neither clearly free nor clearly bound. In r²SCAN, TASK and LAK a band edge isn't well defined.", "r²SCAN+rVV10": -3.21}, {"member": "6.25% of the Se sites (2.0×10²¹ cm⁻³)", "note": "In HSE06, r²SCAN, TASK and LAK its carriers are neither clearly free nor clearly bound. In HSE06, r²SCAN, TASK and LAK a band edge isn't well defined.", "r²SCAN+rVV10": -3.56}]}, {"quantity": "the strain along c over the dopants' density, in Å³", "methods_and_checks": ["r²SCAN+rVV10 in VASP 6.6.1 (our patched build): the stress of an ordered supercell, relaxed at the undoped lattice, over the host's stiffness. Against measured lattices, for 17 dopants in Si, Ge, diamond, GaAs, GaSb and two oxides, the median error in the strain over the dopants' density was 0.25 Å³, or 9%, with every sign right, which passed our check. In those oxides, Nb's in SrTiO₃ was 1% too large, and Sn's in In₂O₃ 37% too small. It has no layered host."], "members": [{"member": "1% of the Se sites (3.2×10²⁰ cm⁻³)", "note": "In r²SCAN, TASK and LAK it has a moment. In r²SCAN, TASK and LAK its carriers are neither clearly free nor clearly bound. In r²SCAN, TASK and LAK a band edge isn't well defined.", "r²SCAN+rVV10": -2.21}, {"member": "1.56% of the Se sites (5.0×10²⁰ cm⁻³)", "note": "In r²SCAN, TASK and LAK it has a moment. In r²SCAN, TASK and LAK its carriers are neither clearly free nor clearly bound. In r²SCAN, TASK and LAK a band edge isn't well defined.", "r²SCAN+rVV10": -2.11}, {"member": "2.08% of the Se sites (6.7×10²⁰ cm⁻³)", "note": "In r²SCAN, TASK and LAK it has a moment. In r²SCAN, TASK and LAK its carriers are neither clearly free nor clearly bound. In r²SCAN, TASK and LAK a band edge isn't well defined.", "r²SCAN+rVV10": -2.36}, {"member": "6.25% of the Se sites (2.0×10²¹ cm⁻³)", "note": "In HSE06, r²SCAN, TASK and LAK its carriers are neither clearly free nor clearly bound. In HSE06, r²SCAN, TASK and LAK a band edge isn't well defined.", "r²SCAN+rVV10": -0.15}]}]}